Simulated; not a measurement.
{"property": "capture of carriers at a defect's level", "host": "rhombohedral LaAlO₃", "formula": "LaAlO3", "space_group": "R-3c", "defect": "Ca on a site of La", "symbol": "Ca_La", "level": "(+1/0)", "series": ["Capture at the levels of Ca_La in rhombohedral LaAlO₃", "Capture at the (+1/0) level of Ca_La in rhombohedral LaAlO₃, alone and with a neighbouring defect", "Capture at the (+1/0) level of defects on a site of La in rhombohedral LaAlO₃", "Capture at the (+1/0) level of Ca on a cation's site, in several hosts"], "method": "Every value is calculated by DFT, and not measured, in our plane-wave PAW DFT code. Each is under its method's name: the screened hybrid HSE06; DD-r²SCAN, which is r²SCAN with a share of 1/ε∞ = 0.226 of unscreened exact exchange; the middle-range hybrid HISS; or plain r²SCAN, whose gap is too narrow. The cell has 160 sites, on r²SCAN's lattice, with one mean-value k-point and smooth cutoffs centred on 510 eV (HSE06 and HISS) and 540 eV (DD-r²SCAN and r²SCAN). Each charge's start came from a search of many sites, shapes and spins in r²SCAN and HSE06, on an earlier build. HSE06 relaxed those starts. To find two states that a downhill path joins, one charge's structure is then given the other charge and relaxed. Each method relaxed both states at those spins, and followed each along the line through the minima, with closed shells kept unpolarised. Lower electronic states were searched for at both minima's structures, and not at the other points. The points take a looser SCF tolerance than the default, which moved a test's energy by under 0.2 meV. Where the carrier leaves its orbital on the defect, the difference of the two curves is extended as a straight line. Levels have Kumagai and Oba's correction (Phys. Rev. B 89, 195205), and count from that method's own band edges. The ions beyond the cell are added, as a second vibration that a point charge displaces, to the relaxation energies, Huang–Rhys factors, light, barriers and cross-sections. Cross-sections follow Alkauskas, Yan and Van de Walle (Phys. Rev. B 90, 075202), on each method's anharmonic curves. All take HSE06's electron–phonon coupling with the bands within 26 meV of the edge, uncorrected for the cell's charge, and a point charge's Sommerfeld factor at HSE06's harmonic mean mass. That analysis is by our own code. There is no spin–orbit coupling, dispersion term, vibrational entropy or narrowing of the gap by vibrations.", "lab_check": {"result": "This kind missed most of the marks that were set before it was compared with measurements. Only its levels passed. The figures are HSE06's, mostly for Si, Ge and GaN, and no gate oxide or silicon nitride was checked.", "levels": "Passed in HSE06 and DD-r²SCAN, and missed in the other two. 55 of 57 were found, and missed by 0.13 eV on average (10% of the gap), and by up to 0.67. DD-r²SCAN's missed by 0.13, HISS's by 0.18 and r²SCAN's by 0.28. Differences within a host missed by 0.14 eV, which is 90% of their mean size, though those over 0.2 eV had the right sign in 93% of pairs. The only three in oxides (Ga₂O₃ and ZnO) were all about 0.4 eV too shallow (34 to 71% of their depth). HSE06's gaps of GaN and AlN are 8% too narrow, and the other hybrids' 5 to 16% too wide. Oxides' gaps may be further off.", "relaxation_energies": "Missed. 20 were too large by 0.17 eV on average (53% of the measured mean), as an offset and not a factor, and the other hybrids' were larger still. In GaN about 0.07 eV of that comes from how the measured ones are defined. Changes within a host were good to 28%, and those over 0.1 eV had the right sign in 96% of pairs. Ten phonon energies were 37% too low, largely as they leave out the ions beyond the cell.", "light": "Missed. All 16 energies were too low, by 0.45 eV on average (17%; DD-r²SCAN's missed by 12% and HISS's by 11%) and by up to 1.3 in ZnO, though changes over 0.2 eV within a host all had the right sign. Ten widths in GaN were within 11% on average, but their order was unreliable.", "cross_sections": "Missed badly. 30 of 44 got a value. The 16 that release under three times their relaxation energy were off by a median factor of 10, and by up to 10⁵. The other 14 were off by a median factor of about 6,000, and by up to 10¹⁰ or more, nearly all too low, as were all 7 at attractive centres.", "barriers": "Missed. The cross-sections' own had a value for only 11, which missed by 0.02 eV on average, or as much as their size. Of the 16 classical barriers on the curves, 8 were under 0.1 eV, and the rest were 0.12 to 2.3 eV. So a high barrier or a small cross-section here doesn't show that the real capture is slow."}, "known_error": "A random sample, of 69 levels of 25 defects, was repeated in HSE06 in a cell about twice as large, at one k-point. In gaps over 2 eV the levels moved by 0.3% of the gap on average, the relaxation energies by 1.5% of their mean and the barriers by 5% of theirs. In narrower gaps those were 1.3%, 7% and 27%, the last mostly in a few cases. Cross-sections typically moved under twofold, but at worst by over 10⁵ (in Ge). By the later, fuller set of those repeats, about one in nine distances between the minima, and one in seven Huang–Rhys factors, moved by 10% or more. Searching 26 crossings in all coordinates changed their barriers by about 20% of their mean, and lowered 5 by over 0.1 eV. In a small cell, VASP's HSE06 repeated 172 sums of the two relaxation energies to 0.3% of their mean in the wider gaps, and to 0.5% in the narrower. In one more it ended in another electronic state, and was 55% higher. A barrier that rests on an extended curve is rough. Searching 61 defects again, with three times the random moves, found a lower state at 7 of their 183 stable charges (4%).", "definitions": "Q is the mass-weighted distance along the straight line from the higher charge's minimum (x = 0) to the lower's (x = 1). A charge's relaxation energy is its energy at the other's structure above its own minimum. Its phonon energy is from the cell's curvature along Q about that minimum, and its Huang–Rhys factor counts the phonons in its relaxation. A barrier on the curves is the least classical energy at which the two states meet, with the carrier at its band's edge. Tunnelling or a crossing off the line can make a real activation energy far lower, and a repulsive centre's field adds to it. Marcus's is (released − λ)²/4λ, for the mean relaxation energy λ, where the two are within twofold. A capture is inverted if it releases more than the final charge's relaxation energy. Light's energies are vertical ones, between the level and that band's edge. They're given where they lie in the gap and both charges keep the carrier on the defect, and don't show that it glows. A width is at half height, for a Gaussian. It takes one vibration along the line for all those in the cell, and so is narrower than they would give wherever soft and stiff ones both take part. A cross-section is for direct capture by many phonons alone, into one final structure, and is the coefficient over √(3kT/m), with the density-of-states mass. It leaves out capture through excited or hydrogen-like states, other vibrations, Auger capture and light, so a real one can be far larger. The carrier is taken to be in its band, though many oxides trap holes by themselves. A host's atom between the sites, with an empty site beside it, has sometimes just swung aside by about 1 Å, with its bonds whole. A small v is a vacancy.", "notes_with_values_in_HSE06_unless_they_name_another_method": ["Some of these results are doubtful; see the notes after them."], "band_gap_eV": {"HSE06": 5.47, "DD-r²SCAN": 6.24, "HISS": 6.16, "r²SCAN": 4.39}, "level_above_valence_band_eV": {"HSE06": 0.13, "DD-r²SCAN": 0.54, "HISS": 0.46}, "distance_between_the_minima_u½Å": {"HSE06": 2.36, "DD-r²SCAN": 2.52, "HISS": 2.79}, "longest_move_of_an_atom_Å": {"HSE06": 0.16, "DD-r²SCAN": 0.18, "HISS": 0.19}, "part_of_each_relaxation_energy_from_ions_beyond_the_cell_eV": 0.33, "states": [{"charge": 1, "net_spin_μB": 2, "structure_in_HSE06": "One Ca lies on a 12-fold site of La, with 11 O at 2.35 to 2.78 Å.", "relaxation_is_a_rough_one_from_an_extended_curve_in": "HSE06, DD-r²SCAN and HISS", "relaxation_energy_eV": {"HSE06": 0.71, "DD-r²SCAN": 0.9, "HISS": 1.15}, "phonon_energy_meV": {"HSE06": 25, "DD-r²SCAN": 29, "HISS": 30}, "Huang_Rhys_factor": {"HSE06": 19.0, "DD-r²SCAN": 24.0, "HISS": 32.0}}, {"charge": 0, "net_spin_μB": 1, "structure_in_HSE06": "One Ca lies on a 12-fold site of La, with 12 O at 2.42 to 3.01 Å.", "relaxation_energy_eV": {"HSE06": 1.03, "DD-r²SCAN": 1.21, "HISS": 1.37}, "phonon_energy_meV": {"HSE06": 35, "DD-r²SCAN": 35, "HISS": 34}, "Huang_Rhys_factor": {"HSE06": 24.0, "DD-r²SCAN": 30.0, "HISS": 35.0}}], "electron_capture": {"reaction": "Ca_La(+1) + e⁻ → Ca_La(0)", "centre": "attractive", "energy_released_eV": {"HSE06": 5.33, "DD-r²SCAN": 5.71, "HISS": 5.7}, "barrier_rests_on_an_extended_curve_in": "HSE06, DD-r²SCAN and HISS", "barrier_on_the_curves_eV": {"HSE06": "over 2.5", "DD-r²SCAN": "over 2.5", "HISS": "over 2.5"}, "Marcus's_barrier_eV": {"HSE06": "over 2.5", "DD-r²SCAN": "over 2.5", "HISS": "over 2.5"}, "emitted_light_eV": {"HSE06": 4.3, "DD-r²SCAN": 4.49, "HISS": 4.33}, "its_width_at_0_K_eV": {"DD-r²SCAN": 0.57, "HISS": 0.59}, "doubts_on_the_cross_section": "In HSE06 the capture releases over three times its relaxation energy, where one vibration gives far too little, and other routes usually take over. The coupling was taken at a minimum beyond the stretch over which the curves follow one orbital, so it may be another orbital's. An attractive centre often captures much faster through its hydrogen-like states.", "direct_multiphonon_cross_section_at_300_K_cm²": {"HSE06": "under 1e-24", "DD-r²SCAN": "under 1e-24", "HISS": "under 1e-24"}, "in_HSE06": {"coupling_eV_per_u½Å": 0.034, "coupling_taken_at": "Ca_La(+1)", "Sommerfeld_factor_at_300_K": 4.6}}, "hole_capture": {"reaction": "Ca_La(0) + h⁺ → Ca_La(+1)", "centre": "neutral", "energy_released_eV": {"HSE06": 0.13, "DD-r²SCAN": 0.54, "HISS": 0.46}, "barrier_rests_on_an_extended_curve_in": "HSE06, DD-r²SCAN and HISS", "barrier_on_the_curves_eV": {"DD-r²SCAN": 0.04}, "Marcus's_barrier_eV": {"HSE06": 0.16, "DD-r²SCAN": 0.06, "HISS": 0.13}, "absorbed_light_that_frees_the_carrier_eV": {"HSE06": 1.16, "DD-r²SCAN": 1.75, "HISS": 1.83}, "doubts_on_the_cross_section": "The coupling was taken at a minimum beyond the stretch over which the curves follow one orbital, so it may be another orbital's.", "direct_multiphonon_cross_section_at_300_K_cm²": {"HSE06": 5.9e-17, "DD-r²SCAN": 1.7e-15, "HISS": 1.1e-16}, "its_range_among_the_hybrids_in_decades": 1.5, "in_HSE06": {"coupling_eV_per_u½Å": 0.017, "coupling_taken_at": "Ca_La(+1)", "Sommerfeld_factor_at_300_K": 1.0, "coefficient_at_300_K_cm³_per_s": 4.2e-10, "cross_section_cm²": {"150 K": 1.3e-17, "450 K": 1.3e-16}, "its_activation_energy_near_300_K_eV": 0.06}}, "agreement_between_methods": {"the_level_lies": {"in the gap's lower half": "HSE06, DD-r²SCAN and HISS"}, "the_lower_barrier_on_the_curves_is": {"the hole's": "HSE06, DD-r²SCAN and HISS"}, "the_electron's_capture_is": {"inverted": "HSE06, DD-r²SCAN and HISS"}, "the_hole's_capture_is": {"not inverted": "HSE06, DD-r²SCAN and HISS"}, "range_of_λ_among_the_hybrids_as_percent_of_its_mean": 37}, "atoms_in_HSE06": {"orbital_that_takes_the_carrier": "By Löwdin's projections at x = 0.5 and one k-point, which can make like atoms differ, it has 25% on O2 (mostly p), 24% on O5 (mostly p), 6% on O13 (mostly p) and 6% on O14 (mostly p), and 14% on the half of the atoms that is furthest from the defect.", "bonds_and_near_distances_that_change_most_Å_from_+1_to_0": ["O2–O5 2.45 → 2.69", "La2–O5 2.906 → 2.741", "O11–Ca1 2.778 → 2.938", "La1–O5 2.628 → 2.482", "O8–Ca1 2.741 → 2.886", "O12–Ca1 3.131 → 3.012", "O14–La3 2.854 → 2.743"], "columns": "atom | place at x = 0, in Å from the defect's middle | move to x = 1, in Å | moments at x = 0 and 1, in μB | Bader charges likewise", "nearest_atoms": ["Ca1 | 0.00 0.00 0.00 | 0.13 -0.03 -0.08 | 0.00 0.00 | 1.64 1.64", "O1 | -1.18 2.04 0.00 | 0.02 -0.02 0.00 | 0.00 0.00 | -1.61 -1.62", "O2 | 2.54 -0.18 -0.01 | 0.06 0.02 0.06 | 0.39 0.00 | -1.31 -1.61", "O3 | -1.12 -2.29 0.00 | 0.00 0.03 0.01 | 0.40 0.40 | -1.31 -1.31", "O4 | 0.12 -1.60 2.00 | 0.01 0.00 0.01 | 0.36 0.37 | -1.34 -1.34", "O5 | 1.33 -0.91 -2.01 | -0.02 -0.10 -0.13 | 0.37 0.00 | -1.33 -1.61", "O6 | 1.29 0.86 2.19 | 0.01 0.00 0.01 | 0.00 0.00 | -1.60 -1.60", "O7 | -1.40 -0.69 -2.19 | 0.00 -0.01 -0.01 | 0.00 0.00 | -1.60 -1.60", "O8 | -1.41 0.58 2.28 | -0.01 -0.01 0.01 | 0.01 0.01 | -1.60 -1.60", "O9 | 0.20 1.51 -2.28 | 0.03 -0.02 0.02 | 0.01 0.00 | -1.60 -1.60", "O10 | 1.53 2.32 -0.08 | 0.01 0.02 0.01 | 0.01 0.00 | -1.60 -1.60", "O11 | -2.77 -0.16 0.08 | -0.03 0.01 -0.02 | 0.01 0.01 | -1.60 -1.60", "O12 | 1.56 -2.71 0.00 | -0.01 0.03 0.00 | 0.01 0.00 | -1.58 -1.59", "Al1 | -2.61 1.43 1.09 | 0.01 -0.01 0.00 | 0.00 0.00 | 2.59 2.59", "La1 | 0.09 -3.23 -2.17 | 0.02 0.04 -0.03 | 0.01 0.00 | 2.20 2.19", "O13 | 3.94 0.50 2.16 | 0.04 0.05 0.08 | 0.06 0.00 | -1.56 -1.59", "O14 | 0.01 -1.72 -4.21 | -0.10 0.02 -0.11 | 0.05 0.00 | -1.56 -1.59", "La2 | 2.78 -1.67 -4.41 | -0.02 0.01 0.04 | 0.00 0.00 | 2.20 2.19", "La3 | 0.06 -0.10 -6.56 | 0.00 0.00 0.01 | 0.00 0.00 | 2.20 2.19"]}, "curves_in_HSE06": {"columns": "x | Q in u½Å | the cell's energy in eV above its own minimum, of Ca_La(+1) | of Ca_La(0). Brackets mark a point that the curve leaves out, as one charge's electrons are changing their state there or before it, and a dash one that wasn't obtained.", "points": ["-2.13 | -5.02 | 2.433 | –", "-1.60 | -3.77 | 1.412 | –", "-1.08 | -2.56 | 0.617 | –", "-0.63 | -1.49 | 0.198 | (0.986)", "0.00 | 0.00 | 0.000 | (0.701)", "0.25 | 0.59 | 0.024 | 0.436", "0.50 | 1.18 | 0.077 | 0.197", "0.75 | 1.77 | (0.120) | 0.050", "1.00 | 2.36 | (0.139) | 0.000", "1.42 | 3.34 | (0.282) | 0.145", "1.85 | 4.36 | – | 0.608", "2.28 | 5.38 | – | 1.409", "2.73 | 6.42 | – | 2.611"]}, "host_crystal": {"primitive_cell_Å": ["-2.6844 1.5498 4.3704", "-2.6844 -1.5498 -4.3704", "0.0000 -3.0997 4.3704"], "supercell_matrix": [[-1, 1, -1], [-1, 1, 3], [3, 1, -1]], "nearest_image_Å": 13.1, "means_over_directions_in_r²SCAN": {"optical_permittivity": 4.42, "static_permittivity": 27.1, "mean_longitudinal_optical_phonon_meV": 78}, "masses_of_one_band_and_valley_in_HSE06": {"electron": {"density_of_states": 0.57, "harmonic_mean": 0.56}, "hole": {"density_of_states": 2.6, "harmonic_mean": 1.6}}}, "notes_on_the_results": {"notes_with_values_in_HSE06_unless_they_name_another_method": ["In HSE06 the carrier changes its orbital on the defect between the minima. The curves keep to one orbital, so barriers beyond that change are less sure.", "In r²SCAN a carrier spread over the cell on relaxing, so there are no values."]}, "run_times": ["HSE06 relaxation and search for lower electronic states in our DFT code, 3 runs (160 atoms): 35 to 39 s each on one H100.", "HSE06 in our DFT code: both charges' relaxations, the points of both curves, and the searches for lower electronic states (160 atoms): 195 s on one H100.", "HSE06 relaxation of the perfect supercell, and band edges in the primitive cell, in our DFT code (160 atoms): 13 s on one H100.", "HSE06 electron–phonon couplings with the band edges in our DFT code (160 atoms): 109 s on one H100.", "DD-r²SCAN in our DFT code: both charges' relaxations, the points of both curves, and the searches for lower electronic states (160 atoms): 448 s on one H100.", "DD-r²SCAN relaxation of the perfect supercell, and band edges in the primitive cell, in our DFT code (160 atoms): 14 s on one H100.", "HISS in our DFT code: both charges' relaxations, the points of both curves, and the searches for lower electronic states (160 atoms): 356 s on one H100.", "HISS relaxation of the perfect supercell, and band edges in the primitive cell, in our DFT code (160 atoms): 25 s on one H100.", "r²SCAN in our DFT code: both charges' relaxations, the points of both curves, and the searches for lower electronic states (160 atoms): 1,354 s on 32 vCPUs (AMD EPYC 9755).", "r²SCAN relaxation of the perfect supercell, and band edges in the primitive cell, in our DFT code (160 atoms): 40 s on 32 vCPUs (Intel Xeon)."]}